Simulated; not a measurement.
{"formula": "Cs3SnPS7", "space_group": "P-1", "property": "spin–orbit splittings at the band edges", "method": {"name": "r²SCAN with spin–orbit coupling", "program": "dft", "known_error": "In our tests on 11 semiconductors with no atom heavier than tellurium, r²SCAN's split-off energies were typically 5% under the measured ones (in Carrier and Wei, arXiv:cond-mat/0403409), while its gaps are usually too narrow, and its spin splittings have had only one test against measurement (Sakano et al., arXiv:1205.3005)."}, "notes": ["The bands, and so the gap, were made self-consistent with spin–orbit coupling, with no atom moved.", "The crystal has an inversion, which with time reversal keeps every level twofold, so no band's spins are split.", "Coordinates of k are in the reciprocal axes of the conventional cell.", "The remaining notes are on the crystal's structure and ground state.", "The gap in r²SCAN+rVV10 is typically 20 to 30% too narrow, by our tests."], "values": {"r²SCAN_gap_without_the_coupling_eV": 2.46, "r²SCAN_gap_with_the_coupling_eV": 2.46, "valence_top_at": "zone-boundary point k = (0.5, 0.5, 0.5)", "conduction_bottom_at": "zone-boundary point k = (0.5, 0, −0.5)", "valence_spin_splitting_meV": 0, "valence_spin_splitting_coefficient_α_eV_Å": 0, "conduction_spin_splitting_meV": 0, "conduction_spin_splitting_coefficient_α_eV_Å": 0}, "structure": {"cell": {"a": 7.223, "b": 9.333, "c": 11.959, "alpha": 79.04, "beta": 87.58, "gamma": 69.88}, "sites": [["Cs", "2i", 0.0527, 0.462, 0.3012], ["Cs", "2i", 0.3341, 0.8841, 0.0983], ["Cs", "2i", 0.3647, 0.8106, 0.4739], ["Sn", "2i", 0.4136, 0.5911, 0.8622], ["P", "2i", 0.2149, 0.0563, 0.7216], ["S", "2i", 0.0279, 0.9207, 0.7128], ["S", "2i", 0.072, 0.776, 0.8689], ["S", "2i", 0.1453, 0.1897, 0.565], ["S", "2i", 0.1422, 0.1664, 0.8526], ["S", "2i", 0.3146, 0.4149, 0.0229], ["S", "2i", 0.4763, 0.4825, 0.6987], ["S", "2i", 0.49, 0.8941, 0.7403]], "relaxed_in": "r²SCAN+rVV10", "starting_structure": "a guess, made by putting other elements into another crystal's structure, and relaxing or resizing it with learned potentials"}, "ground_state": {"method": "r²SCAN+rVV10", "program": "dft", "energy_above_hull_meV_per_atom": 0, "magnetic_order": "none"}, "notes_on_the_results": {"notes": ["Without the coupling, neither edge is a threefold level that lies clear of the other bands, so no split-off energy is given."]}, "run_times": {"this_property": ["r²SCAN single point, 2 runs (24 atoms): 7 s (18 k-points) and 37 s (60 k-points) on 16 vCPUs.", "r²SCAN single point with band energies, 3 runs (24 atoms, 18 k-points): from 10 s (bands at 15 k-points) to 40 s (bands at 59 k-points) on 16 vCPUs, summing to 65 s.", "r²SCAN+SOC single point with band energies (24 atoms, 18 k-points, with a search for the band edges over many further k-points): 22 s on 16 vCPUs (AMD EPYC).", "Together these used 35 vCPU-minutes."]}}